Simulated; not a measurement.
{"material": "amorphous Si₅₆B₂₄Sr₂₀ oxide", "family": "silicate glasses and oxynitrides", "design": {"base": "Si", "second": "Sr", "second_percent": 20, "third": "B", "third_percent": 24, "fourth": null, "fourth_percent": 0, "nitrogen": 0}, "nominal_atomic_percent": {"B": 8.96, "O": 62.69, "Si": 20.9, "Sr": 7.46}, "method": "The learned potential PET-MAD-S 1.6 cooled 6 melts of about 100 atoms (starting temperature 4100 to 4300 K) at 110 to 120 K/ps, with its pressure corrected to DFT's, to 45% of their starting temperature, and then to 300 K in a few ps. r²SCAN+rVV10 then relaxed each glass's atoms and volume at 0 K. Springs kept the hot anions from pairing. So fast a quench leaves more disorder than a real glass has, and the composition may really crystallise or unmix. VASP then calculated the cells in r²SCAN+rVV10 at one k-point, without spin. A learned potential proposes how the ions follow a strain or a field, and directions in which it slides are pinned. That can leave one cell's modulus a fifth too high. The moduli are Voigt's averages, an upper bound. Neighbours are counted within 1.32 times the cation's usual distance to its three nearest anions, and their means are over the cations. The mean bond length averages each kind of bond's median. The formation energy is from the elements' crystals and molecules, with no correction. The electrons' responses are plain r²SCAN's. The spectrum is of independent electrons on a finer mesh, with the empty bands raised by HSE06's shift. Tauc's line is fitted where α is 30,000 to 200,000 per cm, and no gap is given where it ends well below the cells' lowest transitions. The index is at 633 nm, from ε∞ in a finite field, with that spectrum's dispersion.", "check_against_measurements": {"summary": "Against measurements on dense films and bulk glasses of oxides and oxynitrides, this method's mean error, and its root-mean-square error in a change, were: density 1% low and 5% (45 cases); Young's modulus 18% low and 21% (29 cases); index 1% high and 3% (34 cases); dielectric constant κ 3% low and 37% (76 cases); Tauc gap 13% low and 23% (31 cases, and 1 with no value). Over amorphous materials of all sorts, they were 1% high and 2% for 50 bond lengths, and 1% high and 13% for 53 coordination numbers. No formation energy or thermal conductivity was compared.", "properties": {"density": {"bar": "met", "least_change_taken_as_resolved": "12%"}, "Young's modulus": {"bar": "missed, with an error in a change of 21% (23% among films), against a bar of 11% and 64% for predicting no change", "least_change_taken_as_resolved": "26%"}, "refractive index": {"bar": "missed, with an error in a change of 4.1% among films, against a bar of 3.5% and 19% for predicting no change", "least_change_taken_as_resolved": "7%"}, "dielectric constant κ": {"bar": "missed, with an error in a change of 37% (45% among films), against a bar of 15% and 90% for predicting no change", "least_change_taken_as_resolved": "57%"}, "Tauc gap": {"bar": "missed, with an error in a change of 23%, against a bar of 9% and 39% for predicting no change", "least_change_taken_as_resolved": "26%"}, "mean bond length": {"bar": "missed, with an error in a change of 2.7% among films, against a bar of 2% and 22% for predicting no change", "least_change_taken_as_resolved": "4%"}, "mean coordination number": {"bar": "missed, with an error in a change of 13% (15% among films), against a bar of 10% and 69% for predicting no change", "least_change_taken_as_resolved": "17%"}}}, "density_g_per_cm3": {"mean": 2.742, "standard_error": 0.039, "cells": 6}, "youngs_modulus_gpa": {"mean": 55.072, "standard_error": 3.007, "cells": 6}, "refractive_index": {"mean": 1.531, "standard_error": 0.006, "cells": 4}, "static_dielectric_constant": {"mean": 5.815, "standard_error": 0.316, "cells": 4}, "tauc_gap_ev": {"mean": 6.675, "standard_error": 0.057, "cells": 4}, "mean_coordination": {"mean": 4.351, "standard_error": 0.04, "cells": 6}, "mean_bond_length_angstrom": {"mean": 1.887, "standard_error": 0.011, "cells": 6}, "formation_energy_ev_per_atom": {"mean": -2.961, "standard_error": 0.007, "cells": 6}, "neighbours": {"B": {"O": {"number": 3.093, "median_distance_angstrom": 1.381}}, "O": {"B": {"number": 0.442, "median_distance_angstrom": 1.381}, "Si": {"number": 1.344, "median_distance_angstrom": 1.625}, "Sr": {"number": 0.804, "median_distance_angstrom": 2.601}}, "Si": {"O": {"number": 4.032, "median_distance_angstrom": 1.625}}, "Sr": {"O": {"number": 6.756, "median_distance_angstrom": 2.601}}}, "spectrum": {"note": "Near and below the gap it includes the defect states that so fast a quench leaves.", "photon_energy_ev": [5.7, 6.2, 6.7, 7.2, 7.7, 8.2, 8.7, 9.2, 9.7], "epsilon_2": [0.004, 0.018, 0.045, 0.107, 0.203, 0.378, 0.658, 0.999, 1.437]}, "notes_on_the_results": {"remarks": ["HSE06's highest filled and lowest empty levels at Γ, which may be a defect's, lie 5.62, 5.79, 5.37, 6.01 eV apart in the cells. It puts the six levels on each side of the gap 1.08 eV further apart, on average, than r²SCAN does.", "Tauc's line is fitted to the cells' mean r²SCAN spectrum of independent electrons, raised by that much, where α is 30,000 to 200,000 cm⁻¹. α first reaches 10,000 cm⁻¹ at 6.75 eV and 100,000 cm⁻¹ at 8.35 eV.", "The cells' own indices are 1.528, 1.515, 1.539, 1.542, and those cells' mean density is 2.699 g/cm³."]}, "run_times": ["melt and quench on the learned potential PET-MAD-S 1.6 (with VASP's single points, to correct its pressure), 6 runs (99 to 102 atoms): 6,431 to 7,365 s each on 4 vCPUs (AMD EPYC).", "r²SCAN+rVV10 relaxation in VASP, 6 runs (99 to 102 atoms): 413 to 1,001 s each on 16 vCPUs (AMD EPYC).", "r²SCAN response to a field in VASP, 4 runs (99 to 102 atoms): 853 to 1,645 s each on 16 vCPUs (AMD EPYC, Intel Xeon).", "r²SCAN+rVV10 force constants in VASP, 4 runs (99 to 102 atoms): 310 to 491 s each on 16 vCPUs (AMD EPYC, Intel Xeon).", "r²SCAN+rVV10 elastic constants in VASP, 6 runs (99 to 102 atoms): 710 to 1,351 s each on 16 vCPUs (AMD EPYC, Intel Xeon).", "HSE06 levels in VASP, 4 runs (99 to 102 atoms): 139 to 243 s each on 16 vCPUs (AMD EPYC, Intel Xeon).", "r²SCAN optical spectrum in VASP, 4 runs (99 to 102 atoms): 451 to 859 s each on 16 vCPUs (AMD EPYC, Intel Xeon).", "r²SCAN response to a field in VASP (again, by damped steps, as the Born charges had missed their sum rule), 2 runs (99 to 102 atoms): 991 to 1,002 s each on 16 vCPUs (Intel Xeon)."]}